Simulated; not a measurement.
{"formula": "Ba2Ag6AuZn", "space_group": "C2/m", "property": "Bader charges", "method": {"name": "r²SCAN, with Bader's analysis of the density", "program": "our DFT code", "known_error": "In our tests on over 100 crystals, our DFT code's and VASP's mean charges of an element differed by 0.01 e in the median, and by about 0.3 e at most, in perchlorates, where our DFT code's match a calculation with all the electrons."}, "notes": ["Sites are numbered by element in the order of the structure's list, and are given only where an element's atoms differ by 0.05 e or more.", "A Bader charge is not an oxidation state: in a salt it's usually smaller, and in an alloy it also counts how the atoms share the space.", "Our own script averages the atoms' charges, and gives any maximum of the density on a bond between two like atoms of a non-metal or metalloid to those atoms.", "Electrons between the atoms, as in an electride, count as an atom's unless the density has a maximum there.", "The values leave out spin–orbit coupling."], "values": {"mean_charges_e": {"Ba": 1.34, "Ag": -0.33, "Au": -0.72, "Zn": 0.05}, "charges_of_unlike_sites_e": {"Ag1": -0.28, "Ag2": -0.36}, "mean_basin_volumes_Å3": {"Ba": 29.5, "Ag": 24.2, "Au": 29.2, "Zn": 19.5}}, "structure": {"cell": {"a": 13.127, "b": 5.621, "c": 9.142, "beta": 131.41}, "sites": [["Ba", "4i", 0.2668, 0, 0.817], ["Ag", "4i", 0.2504, 0, 0.4049], ["Ag", "8j", 0.0202, 0.2477, 0.2833], ["Au", "2a", 0, 0, 0], ["Zn", "2d", 0, 0.5, 0.5]], "relaxed_in": "r²SCAN", "starting_structure": "a calculated one from the Alexandria database"}, "ground_state": {"method": "r²SCAN", "program": "our DFT code", "energy_above_hull_meV_per_atom": 92, "magnetic_order": "none"}, "run_times": {"this_property": ["Our DFT code, r²SCAN single point with Bader charges (10 atoms, 360 k-points): 30 s on 16 vCPUs (Intel Xeon)."]}}